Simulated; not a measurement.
{"formula": "LiZnAsO4", "space_group": "R3", "property": "effective masses", "method": {"name": "r²SCAN without spin–orbit coupling or phonons, as the bare bands' conductivity masses, averaged over each edge's carriers at 300 K", "program": "The DFT code and BoltzTraP2 26.3.1", "known_error": "We have no test on bands as narrow as its holes', whose masses depend strongly on the functional, and whose real carriers often hop as small polarons, while in our tests the electrons' masses of 12 semiconductors were 8% off HSE06's."}, "notes": ["A carrier's mass is the harmonic mean over directions.", "The distance to the next band is the least at one k-point, among the states within 0.1 eV of the edge.", "A density-of-states mass gives the effective density of states at 300 K, and can lie under the conductivity mass where a band isn't parabolic.", "The remaining notes are on the crystal's structure and ground state.", "The gap in r²SCAN is typically 20 to 30% too narrow, by our tests."], "structure": {"cell": {"a": 14.057, "c": 9.365}, "sites": [["Li", "9b", 0.0174, 0.2081, 0], ["Li", "9b", 0.1422, 0.6886, 0.1654], ["Zn", "9b", 0.0211, 0.2138, 0.331], ["Zn", "9b", 0.1416, 0.686, 0.4968], ["As", "9b", 0.0166, 0.2137, 0.6663], ["As", "9b", 0.1369, 0.6832, 0.8326], ["O", "9b", 0.0054, 0.3277, 0.6658], ["O", "9b", 0.01, 0.6677, 0.8353], ["O", "9b", 0.0801, 0.2072, 0.8155], ["O", "9b", 0.0837, 0.2102, 0.5178], ["O", "9b", 0.1016, 0.2125, 0.1642], ["O", "9b", 0.2052, 0.7486, 0.6825], ["O", "9b", 0.2076, 0.7506, 0.9804], ["O", "9b", 0.2169, 0.1127, 0.6644]], "relaxed_in": "r²SCAN", "starting_structure": "a calculated one from the Materials Project"}, "values": {"electron_mass_mₑ": 0.46, "electron_masses_by_direction_mₑ": {"in the ab plane": 0.47, "along c": 0.45}, "electron_density_of_states_mass_mₑ": 0.46, "effective_density_of_conduction_states_at_300_K_per_cm3": 7.7e+18, "conduction_bottom_at": "Γ", "distance_to_the_next_conduction_band_eV": 1.94, "hole_mass_mₑ": 9.2, "hole_masses_by_direction_mₑ": {"in the ab plane": 12, "along c": 6.5}, "hole_density_of_states_mass_mₑ": 6.8, "effective_density_of_valence_states_at_300_K_per_cm3": 4.5e+20, "valence_top_at": "Γ", "distance_to_the_next_valence_band_eV": 0.01}, "ground_state": {"method": "r²SCAN", "program": "dft", "energy_above_hull_meV_per_atom": 0, "magnetic_order": "none"}, "run_times": {"this_property": ["r²SCAN single point with band energies, 5 runs (42 atoms, 3×3×3 k-mesh): from 17 s (bands at 23 k-points) to 4.0 min (bands at 320 k-points) on 16 vCPUs (AMD EPYC), summing to 10 min.", "BoltzTraP2, band interpolation and Boltzmann transport (42 atoms, 13 bands, 260 irreducible k-points): 6 s on 4 vCPUs (AMD EPYC).", "Together these used 2.8 vCPU-hours."]}}